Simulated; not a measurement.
{"formula": "Gd(OH)2I", "space_group": "P2_1/m", "property": "magnetic ordering temperature, exchange couplings and magnons", "method": {"name": "r²SCAN+rVV10 fit to collinear orders' energies, with a classical Monte Carlo", "program": "The DFT code and UppASD 6.0.2", "known_error": "Our tests had too few crystals with such spins to give its error."}, "notes": ["These values belong to the calculated collinear order, which may well not be the real one, and another order would have others.", "The couplings are from the energies of collinear orders, with the relaxed crystal held. 17 runs were made, in cells of up to 24 atoms. The k-meshes have 24 to 48 points.", "The model leaves out anisotropy, which can hold a collinear order against a small gain.", "The Curie–Weiss temperature is much rougher than an ordering temperature, and can have the wrong sign where couplings compete.", "A coupling's neighbours are the number of such pairs that an atom of its first site has, on average.", "With the same couplings, quantum spins S would have mean-field and Curie–Weiss temperatures (S + 1)/S times as large as these classical ones.", "The model leaves out the spins' dipolar energy, which matters where they order at a few kelvin.", "The values leave out spin–orbit coupling.", "The remaining notes are on the crystal's structure and ground state.", "The gap in r²SCAN+rVV10 is typically 20 to 30% too narrow, by our tests.", "With spin–orbit coupling a gap in r²SCAN+rVV10 is usually too narrow, so it needn't be nearer the real one than the gap without.", "r²SCAN+rVV10 can choose the wrong magnetic order, or give one to a crystal that really has none."], "caution": "Some of these results are doubtful; see the notes after them.", "values": {"neel_temperature_K": null, "mean_field_temperature_K": null, "curie_weiss_temperature_K": -2.3, "model_keeps_the_order": false, "magnon_bandwidth_meV": null, "mean_spins_with_what_they_induce_μB": {"Gd": 7.0}, "chief_couplings": [{"pair": "Gd–Gd", "distance_Å": 3.86, "neighbours": 2, "spins": "opposed", "J_meV": -0.25}, {"pair": "Gd–Gd", "distance_Å": 3.94, "neighbours": 2, "spins": "half opposed", "J_meV": -0.15}, {"pair": "Gd–Gd", "distance_Å": 4.0, "neighbours": 2, "spins": "half opposed", "J_meV": 0.08}, {"pair": "Gd–Gd", "distance_Å": 5.97, "neighbours": 2, "spins": "half opposed", "J_meV": 0.02}]}, "structure": {"cell": {"a": 6.342, "b": 3.86, "c": 7.448, "beta": 109.44}, "sites": [["Gd", "2e", 0.2081, 0.25, 0.3997], ["O", "2e", 0.0555, 0.25, 0.6468], ["O", "2e", 0.6071, 0.25, 0.4314], ["H", "2e", 0.1591, 0.25, 0.7764], ["H", "2e", 0.612, 0.25, 0.3028], ["I", "2e", 0.7198, 0.25, 0.9248]], "relaxed_in": "r²SCAN+rVV10", "starting_structure": "a calculated one, made by putting other elements into a structure from the Materials Project or the Crystallography Open Database and relaxing it with the learned potential PET-OMat"}, "ground_state": {"method": "r²SCAN+rVV10", "program": "dft", "energy_above_hull_meV_per_atom": 0, "magnetic_order": "antiferromagnetic"}, "notes_on_the_results": {"notes": ["They are fitted to E = −Σ J e·e over pairs of unit vectors, so a positive J favours parallel spins. There are 7 couplings, out to 7.4 Å, which take in those of longer bonds. Of the couplings, 3 are too small to tell from none, and taken as none. The fit has no separate term for 2 bonds within that reach, the shortest at 6.73 Å, so their couplings are either missing or taken in by others. The model lacks a coupling between spins two steps apart along a row of neighbours, at 7.7 Å, which no order in a merely doubled cell can show. The fit misses the energies by 0.01 meV per spin, where those energies span 0.75 meV per spin.", "All of one atom's couplings add up to: Gd +0.49 meV. In such a sum each counts as positive where it favours this order. In the model, parallel spins lie 0.54 meV per spin above this order, with the structure held.", "Cooled in UppASD, the model ends in a spiral or canted state, 0.03 meV per spin below this order. That gain is 11.3% of the cooled state's energy. In that state the Gd–Gd pairs at 3.94 Å that are parallel in this order have a mean cosine of −0.26, and the Gd–Gd pairs at 3.94 Å that are opposed in this order have a mean cosine of −0.26.", "In a classical Monte Carlo (UppASD) the cooled state orders at 0.62 K, against 2.1 K in mean field. Since that state isn't the collinear order that was calculated, neither of its temperatures is given as a value."]}, "run_times": {"this_property": ["r²SCAN+rVV10 single point, 15 runs (24 atoms, spin-polarised): from 6 s to 14 s (both of those: 30 k-points) on 16 vCPUs (Intel Xeon), summing to 2.5 min.", "r²SCAN+rVV10 single point, 2 runs (12 atoms, 48 k-points, spin-polarised): 17 to 30 s each on 4 vCPUs (Intel Xeon).", "UppASD, classical Heisenberg Monte Carlo temperature scan with the model's ground state (4 spins and 16 couplings per cell, supercells of some thousands of spins): 40 s on 16 vCPUs (Intel Xeon).", "Together these used 54 vCPU-minutes."]}}